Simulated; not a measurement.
{"formula": "Rb2Pa2USe6", "space_group": "C2/m", "property": "magnetic ground state among collinear orders", "method": {"name": "r²SCAN+rVV10", "program": "dft", "known_error": "On compounds of Ce, Yb and the actinides in our tests, it told rightly whether a magnet has a net moment or is an antiferromagnet in 29 of 41, and gave moments to 30 of 43 that have no magnetic order. Its competing phases and elements may have used any of our builds. Put on one zero, their energies agreed within 0.13 meV per atom in nine of ten, but about one magnetic run in fifty ended in another state."}, "notes": ["The moments are spins alone, and a site's is that within a sphere whose radius is about 0.4 of its atom's shortest bond.", "A label such as Se1 counts that element's sites, in the structure's order.", "The values with spin–orbit coupling rest on a further run, with no atom moved and the spins started along c. All the others leave it out. A small change in an actinide's spin doesn't show that the coupling matters little.", "The polarisation is averaged over about 0.1 eV.", "Few compounds of Pa have been made, so a missing competing phase is likelier than usual.", "A partly filled 5f shell has several states in r²SCAN, and a calculation can end in one that is up to 0.1 eV per atom above the lowest, with another gap and another ranking of the magnetic orders.", "The moments on protactinium and uranium are the spins alone, without the orbital moment, which opposes the spin and is usually as large or larger. The real moments on protactinium and uranium, and their order, may be quite different, or they may vanish.", "r²SCAN+rVV10 can give a metal moments that are too large, or that the real one lacks, and can choose the wrong order."], "caution": "Some of these results are doubtful; see the notes after them.", "values": {"magnetic_order": "ferromagnetic", "kind_of_order_is_decided_in_this_method": false, "net_moment_μB_per_formula_unit": 6.0, "magnetisation_T": 0.19, "site_moments_μB": {"Pa": 1.23, "U": 2.63, "Se1": -0.03, "Se2": -0.04}, "spin_polarisation_at_fermi_level_percent": 100, "whole_band_gap_of_the_insulating_spin_eV": 2.94, "with_spin_orbit": {"sizes_of_spin_moments_μB": {"Pa": 1.12, "U": 2.49}, "net_spin_moment_μB_per_formula_unit": 5.74}, "without_it_on_the_same_k_points": {"sizes_of_spin_moments_μB": {"Pa": 1.23, "U": 2.63}, "net_spin_moment_μB_per_formula_unit": 6.0}, "list_of_orders": [{"order": "parallel spins", "energy_meV_per_magnetic_atom": 0}, {"order": "spins opposed in none of the Pa–Pa pairs at 4.10 Å, none of the Pa–U pairs at 4.19 Å, none at 4.26 Å and all of the Pa–Pa pairs at 8.45 Å", "energy_meV_per_magnetic_atom": 0.1}, {"order": "spins opposed in none of the Pa–Pa pairs at 4.10 Å, half of the Pa–U pairs at 4.19 Å, none at 4.26 Å and none of the Pa–Pa pairs at 8.45 Å", "energy_meV_per_magnetic_atom": 21}, {"order": "Pa opposed to U (spins opposed in none of the Pa–Pa pairs at 4.10 Å, all of the Pa–U pairs at 4.19 Å, all at 4.26 Å and none of the Pa–Pa pairs at 8.45 Å)", "energy_meV_per_magnetic_atom": 39}, {"order": "spins opposed in all of the Pa–Pa pairs at 4.10 Å, half of the Pa–U pairs at 4.19 Å, none at 4.26 Å and none of the Pa–Pa pairs at 8.45 Å", "energy_meV_per_magnetic_atom": 50}]}, "structure": {"cell": {"a": 7.313, "b": 12.615, "c": 8.447, "beta": 106.32}, "sites": [["Rb", "4g", 0, 0.1676, 0], ["Pa", "4h", 0, 0.3375, 0.5], ["U", "2c", 0, 0, 0.5], ["Se", "4i", 0.2683, 0, 0.2965], ["Se", "8j", 0.2321, 0.1704, 0.6971]], "relaxed_in": "r²SCAN+rVV10", "starting_structure": "a calculated one from the Alexandria database"}, "ground_state": {"method": "r²SCAN+rVV10", "program": "dft", "energy_above_hull_meV_per_atom": 36}, "notes_on_the_results": {"notes": ["By their coarse meshes of k-points, the list's energies can be several meV off.", "The magnetic order is undecided, since the lowest states are too close to rank with confidence. One of them has opposed spins and no net moment, and the values are for another.", "This is the lowest state found from 15 collinear starts. The list's distances and energies, per Pa or U atom, are from rougher runs with fewer k-points, on the structure relaxed from parallel spins. With the full k-points, and relaxed only where that promised a gain, the best other state lies 0.2 meV per Pa or U atom higher. The list leaves out further states, from +27 up.", "It is a half-metal, with its gap in the minority spin. r²SCAN puts the filled 5f levels of protactinium and uranium too high and the empty ones too low, which can close a gap, and then makes its magnetic order and spin polarisation unreliable.", "Spin–orbit coupling takes the ground state's density of states at the Fermi level from 0.23 to 0.38 per eV per atom."]}}